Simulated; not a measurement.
{"what": "The passage of one He atom from the gas through monolayer h-BN with a four-atom hole (one N and its three neighbours) whose 6 rim atoms each carry one H.", "series": ["Gases through monolayer h-BN with a four-atom hole (one N and its three neighbours) whose 6 rim atoms each carry one H (the gas changes)", "He through openings in monolayer h-BN (the opening changes)"], "method": "Plane-wave PAW DFT in VASP 6.6.1, with Gaussian smearing of 0.01 eV, and a correction of the energy for the cell's dipole. Structures, and every value that names no other method, are from r²SCAN+rVV10 on Γ alone, at its own lattice constant. Structures, paths and vibrations are on quicker settings (450 eV, coarser grids and softer datasets), and the values under energies are single points at 500 eV. At each minimum and top the next lower total moment was tried too. So was the next higher, if the free guest and the empty sheet have that much, if moments were opposed, or if the gap for turning a spin was under 1.2 eV. Where a low-lying state had two or more unpaired electrons on separate atoms, one start with those opposed was tried as well. The values of HSE06+D3(BJ), rev-vdW-DF2, RPBE+D3(0) are single points at those structures, from r²SCAN+rVV10's lowest spin state and any of another total within 0.4 eV, and not their own minima or saddles. HSE06's coarse exchange grid moves a helium atom's energy with its place, so each of its values counts from the lone atom at that same place. D3 is added by the library dftd3, with no three-body term. The periodic cell is neutral, with one guest, and the sheet free-standing, with no substrate or field. Spin is collinear, with no spin–orbit coupling. Energies are static, with no zero-point or thermal terms, except where they say so.", "search": "The learned potential PET-MAD-S 1.6 proposed the structures. It relaxed the gas from 36 random places and turns within the sheet, each at a fixed height and within 2.7 Å of the defect's middle, and from ten above it. From 1 of the lowest of those in which the gas and the sheet stayed whole, it pulled the gas out to both sides, which gave 1 whole way through. r²SCAN+rVV10 followed the lowest from end to end, by our own optimiser: each image was relaxed across the path, with a spring to its proposed place, and the saddles of any highest humps were then converged with no spring. A saddle's order was tested only in the gas's own vibrations. Minima were relaxed in r²SCAN+rVV10 with every atom free and the cell fixed. No way was tried on which the gas comes out in pieces or changes atoms with the sheet, and reactions weren't searched for, so a lower route or minimum may exist.", "lab_check": "This kind missed four of its five marks against measurements, in r²SCAN+rVV10, one of them only for want of two rates. The barriers out of bilayer silica's cage for Ar, Kr and Xe are 1% under, 11% over and 22% over those that we infer from release temperatures on Ru (Zhong et al., Adv. Funct. Mater. 29, 1806583), so their rise from Ar to Xe is 57% too steep. Ten wells on graphene are 19% deeper in all than values scaled from graphite's, and neon's twice as deep. Three wells' heights are within 4%. Of twelve measured limits on rates through perfect sheets, ten are met, and for two we have no rate. We found no measured barrier for a known vacancy, boundary or hole, so those are unchecked.", "known_errors": "The search can miss a lower path or minimum. Eight random cases were searched again, harder and from another seed: seven gave the same within 2 meV, and one a top 16% higher. In cells 1.8 times as large, three cases on graphene and h-BN had tops and wells within 7%. The other functionals are at the main one's lattice constant, so part of their spread is strain. In graphene and h-BN, RPBE gains about 0.8 eV for each Å by which the sheet's bonds lengthen in all, which can be most of a low barrier, and rev-vdW-DF2 a third of that. On the chalcogenides that turns the relaxations' noise into up to 0.01 eV, or all of helium's well. ", "definitions": "Energies count from the free, relaxed gas and the empty sheet, unless they say otherwise. The path runs from above the sheet to below it. A height is that of the gas's centre of mass over the sheet's middle plane, as that lies about the opening. A well is a minimum in which the gas is whole, and none of its atoms lies within 1.2 times their covalent radii's sum of one of the sheet's. A minimum that fails that test counts as bonded, but for a noble gas's. The energy that is simply called the well's is that of the lowest before the path's first hump, or where the faces are alike, of any deeper one after its last, whose mirror image would come first. One within the opening is any between the first and last humps, and can lie outside the sheet. The contacts are the shortest, and the tightest for the atoms' covalent radii, and needn't be whole shells. An element's widening is the mean move, away from the gas and within the sheet's plane, of its atom that is nearest to the gas and any up to 0.3 Å further.", "empty_sheet": {"cell": "B33N35H6", "lattice_constant_A": 2.498, "faces_are_alike": true, "widest_straight_channel_radius_to_the_nuclei_A": 1.78, "buckling_A": 1.87, "cell_moment_muB": 0, "gap_between_the_cells_levels_at_Γ_eV": {"r²SCAN+rVV10": 4.97, "HSE06+D3(BJ)": 5.49}, "about": "It was relaxed from the lowest form that an earlier search, in our DFT code, had found from starts near the plain cut. One whose atoms have hopped to other sites could be lower.", "largest_move_as_the_opening_relaxed_A": 1.53}, "free_gas": {"moment_muB": 0}, "energies": {"top_over_the_free_gas_eV": {"r²SCAN+rVV10": 0.226, "HSE06+D3(BJ)": 0.237, "rev-vdW-DF2": 0.281, "RPBE+D3(0)": 0.24}, "well_over_the_free_gas_eV": {"r²SCAN+rVV10": -0.018, "HSE06+D3(BJ)": -0.028, "rev-vdW-DF2": -0.021, "RPBE+D3(0)": -0.03}, "top_over_the_well_eV": {"r²SCAN+rVV10": 0.244, "HSE06+D3(BJ)": 0.265, "rev-vdW-DF2": 0.302, "RPBE+D3(0)": 0.269}}, "agreement": {"top_over_the_free_gas": "The 4 functionals span 0.055 eV (24% of r²SCAN+rVV10's value), and agree on the sign.", "well_over_the_free_gas": "The 4 functionals span 0.012 eV (67% of r²SCAN+rVV10's value), and agree on the sign."}, "the_gas's_vibrations_per_cm": {"about": "Harmonic, with the sheet held still, and negative where imaginary. Those under about 100 are within the noise.", "at_the_top": [296, 408], "along_the_path": -145}, "what_zero_point_energy_would_add_to_the_top_eV": 0.044, "rates": {"about": "Passages a second through one opening, from the gas at 1 bar, by harmonic transition-state theory with no tunnelling: the prefactor times exp(−top/kT). The prefactor has the ideal gas's free energy, and its vibrations and zero-point energy, free and at the top, with the sheet held still and soft or imaginary modes taken as at least 50 cm⁻¹. It counts one saddle, however many alike there are, and assumes that the opening is empty, so it's rough, by a factor of ten or more. A method whose rate would exceed that at which the gas arrives at the channel is left out.", "at_25_C": {"the_gas's_entropy_J_per_mol_K": 126, "log10_of_arrivals_per_s": 8.9, "log10_of_the_prefactor_per_s": 6.7, "log10_of_the_rate_per_s": {"r²SCAN+rVV10": 2.9, "HSE06+D3(BJ)": 2.7, "rev-vdW-DF2": 2.0, "RPBE+D3(0)": 2.7}, "spread_in_decades": 0.9}, "at_400_C": {"the_gas's_entropy_J_per_mol_K": 143, "log10_of_arrivals_per_s": 8.7, "log10_of_the_prefactor_per_s": 7.0, "log10_of_the_rate_per_s": {"r²SCAN+rVV10": 5.3, "HSE06+D3(BJ)": 5.2, "rev-vdW-DF2": 4.9, "RPBE+D3(0)": 5.2}, "spread_in_decades": 0.4}}, "well_before_the_top": {"height_A": 2.29, "from_the_axis_A": 0.93, "closest_contacts_A": ["He to H 2.56", "He to H 2.57", "He to N 3.33"], "bader_charge_e": -0.01, "largest_move_of_a_sheet_atom_A": 0.02, "cell_moment_muB": 0, "gap_between_the_cells_levels_at_Γ_eV": {"r²SCAN+rVV10": 5.07, "HSE06+D3(BJ)": 5.57}}, "top_of_the_path": {"height_A": 0.0, "from_the_axis_A": 0.1, "closest_contacts_A": ["He to H 1.88", "He to H 1.88", "He to H 2.00", "He to H 2.00", "He to N 2.61", "He to N 2.61"], "bader_charge_e": -0.02, "widening_A": {"H": 0.04, "N": 0.01}, "largest_move_of_a_sheet_atom_A": 0.07, "cell_moment_muB": 0, "gap_between_the_cells_levels_at_Γ_eV": {"r²SCAN+rVV10": 5.13, "HSE06+D3(BJ)": 5.6}, "energy_of_deforming_the_sheet_alone_eV": 0.01}, "path": {"about": "In r²SCAN+rVV10 on the quicker settings, with the smearing's entropy. Here energies count from the first image, in which the gas is already near the sheet, at about +0.00 eV from the free gas. The images include the saddles that were climbed. The others are only roughly relaxed, on springs, and can lie a few per cent over those. Of two humps that mirror each other only one was climbed.", "images_height_A": [4.32, 3.79, 3.25, 2.72, 2.19, 1.7, 1.23, 0.78, 0.0, -0.77, -1.21, -1.68, -2.18, -2.71, -3.25, -3.78, -4.32], "images_eV": [0.0, 0.0, -0.01, -0.01, -0.01, 0.01, 0.07, 0.15, 0.23, 0.15, 0.07, 0.01, -0.01, -0.01, -0.01, 0.0, 0.0], "saddles": [{"height_A": 0.0, "eV": 0.23}]}, "structures": {"about": "Cartesian positions in Å, from r²SCAN+rVV10, of the guest and then of 24 of the sheet's atoms about its way.", "cell": [[14.99, 0.0, 0.0], [-7.495, 12.982, 0.0], [0.0, 0.0, 14.0]], "empty": ["B -2.49 2.89 -0.25", "N -1.26 2.26 -0.65", "B 1.25 -3.62 0.21", "N 1.31 -2.20 0.04", "N 2.56 -0.04 -0.02", "B 0.00 2.96 -0.66", "N 1.26 2.32 -0.93", "N 0.00 4.36 -0.33", "B 2.53 -1.46 0.01", "B 3.76 0.72 -0.21", "B 2.51 2.92 -0.55", "N -3.77 -2.18 0.33", "B -3.75 0.71 0.25", "N -2.59 -0.04 0.66", "N -3.71 2.14 0.00", "B -1.27 -3.64 0.55", "B -2.56 -1.48 0.67", "N -1.39 -2.25 0.94", "H -0.58 -1.80 1.33", "H -1.76 0.47 0.91", "H -1.29 1.28 -0.89", "H 1.27 1.39 -1.31", "H 1.70 0.47 0.15", "H 0.45 -1.71 -0.14"], "well_before_the_top": ["He 0.36 0.86 2.29", "B -2.49 2.89 -0.25", "N -1.26 2.26 -0.65", "B 1.25 -3.62 0.20", "N 1.31 -2.20 0.02", "N 2.56 -0.04 -0.04", "B 0.00 2.96 -0.66", "N 1.26 2.33 -0.93", "N 0.00 4.36 -0.32", "B 2.53 -1.46 -0.01", "B 3.76 0.72 -0.21", "B 2.51 2.92 -0.54", "N -3.77 -2.18 0.33", "B -3.75 0.71 0.25", "N -2.59 -0.04 0.65", "N -3.72 2.14 0.00", "B -1.27 -3.64 0.55", "B -2.56 -1.48 0.66", "N -1.39 -2.25 0.93", "H -0.57 -1.79 1.31", "H -1.75 0.47 0.89", "H -1.29 1.28 -0.90", "H 1.27 1.40 -1.32", "H 1.70 0.46 0.14", "H 0.45 -1.71 -0.15"], "top_of_the_path": ["He -0.09 0.05 0.00", "B -2.50 2.89 -0.25", "N -1.27 2.28 -0.68", "B 1.26 -3.62 0.23", "N 1.32 -2.21 0.05", "N 2.57 -0.04 -0.04", "B -0.01 2.96 -0.68", "N 1.25 2.33 -0.94", "N 0.00 4.36 -0.32", "B 2.54 -1.46 0.00", "B 3.77 0.72 -0.22", "B 2.51 2.92 -0.55", "N -3.77 -2.18 0.32", "B -3.76 0.72 0.26", "N -2.61 -0.04 0.69", "N -3.72 2.15 0.00", "B -1.27 -3.64 0.56", "B -2.57 -1.47 0.68", "N -1.39 -2.25 0.94", "H -0.58 -1.80 1.34", "H -1.79 0.49 0.95", "H -1.32 1.31 -0.95", "H 1.27 1.40 -1.33", "H 1.73 0.48 0.15", "H 0.45 -1.74 -0.13"]}, "run_times": ["r²SCAN+rVV10 relaxations of the perfect sheet's unit in VASP, at eight lattice constants (2 atoms): 412 s on 8 vCPUs (AMD EPYC).", "r²SCAN+rVV10 relaxation in VASP, with any trials of other spin states, 5 runs (74 to 75 atoms): 258 to 873 s each on 16 vCPUs (AMD EPYC, Intel Xeon).", "a search for resting places and paths, by the learned potential PET-MAD-S 1.6 (75 atoms): 144 s on 8 vCPUs (Intel Xeon).", "r²SCAN+rVV10 relaxation of one image across its path, in VASP, 18 runs (75 atoms): 156 to 326 s each on 16 vCPUs (AMD EPYC, Intel Xeon).", "r²SCAN+rVV10 search for a saddle in VASP, with the guest's vibrations and any trials of other spin states there (75 atoms): 745 s on 16 vCPUs (Intel Xeon).", "single points in VASP, with any trials of other spin states, by r²SCAN+rVV10, rev-vdW-DF2, RPBE+D3(0), 3 runs (74 to 75 atoms): 448 to 601 s each on 16 vCPUs (AMD EPYC, Intel Xeon).", "single points in VASP, with any trials of other spin states, by r²SCAN+rVV10, HSE06+D3(BJ), 3 runs (74 to 75 atoms): 251 to 327 s each on 32 vCPUs (AMD EPYC, Intel Xeon).", "single points in VASP, with any trials of other spin states, by r²SCAN+rVV10, HSE06+D3(BJ), 3 runs (1 atoms): 83 to 115 s each on 8 vCPUs (AMD EPYC).", "single points in VASP, with any trials of other spin states, by r²SCAN+rVV10 (74 atoms): 127 s on 16 vCPUs (Intel Xeon).", "single points in VASP, with any trials of other spin states, by r²SCAN+rVV10, rev-vdW-DF2, RPBE+D3(0) (1 atoms): 150 s on 8 vCPUs (AMD EPYC).", "single points in VASP, with any trials of other spin states, by r²SCAN+rVV10 (1 atoms): 49 s on 8 vCPUs (AMD EPYC)."]}